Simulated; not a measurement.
{"formula": "Y2CF2", "space_group": "P-3m1", "property": "Seebeck coefficient against doping and temperature", "of": {"carriers": "holes"}, "method": {"name": "Boltzmann equation at a constant relaxation time, on HSE06's bands with spin–orbit coupling, as our own script fitted them to its levels and r²SCAN's", "program": "The DFT code and BoltzTraP2 26.3.1", "known_error": "In our only tests with gaps over 1 eV in r²SCAN, on three oxides and TiCoSb, whose gaps reach 2.2 eV, it fell short of all 14 measured coefficients, typically by a third."}, "notes": ["BoltzTraP2 interpolated the bands from 303 k-points that symmetry leaves distinct, and misses further points near the edges by about 1 meV.", "Each mass is that of one parabolic band with as many holes and the same conductivity or Seebeck coefficient.", "While one sign of carrier conducts, the coefficient depends on how the relaxation time changes with energy, and not on its length. The second set of values has scattering in proportion to the density of states, which in doped crystals missed measurements by more, nearly always falling short, and sometimes had the wrong sign.", "Doping only moves the Fermi level in the static crystal's bands, which is crude at 10²¹ per cm³. Phonon drag and polarons are left out, and whether the crystal can be so doped or so heated isn't calculated.", "The remaining notes are on the crystal's structure and ground state.", "The gap in r²SCAN is typically 20 to 30% too narrow, by our tests."], "caution": "Some of these results are doubtful; see the notes after them.", "values": {"net_doping_per_cm3": [1e+18, 1e+19, 1e+20, 1e+21], "seebeck_coefficient_microvolt_per_K": {"300 K": [726, 527, 330, 142], "600 K": [811, 613, 415, 224], "900 K": [858, 659, 461, 266]}, "seebeck_coefficient_with_scattering_by_density_of_states_microvolt_per_K": {"300 K": [696, 498, 302, 120], "600 K": [777, 578, 381, 190], "900 K": [829, 631, 433, 240]}, "seebeck_coefficient_by_axis_microvolt_per_K": {"a": {"300 K": [726, 528, 331, 142], "600 K": [813, 614, 417, 225], "900 K": [859, 661, 462, 267]}, "c": {"300 K": [705, 506, 309, 122], "600 K": [771, 573, 375, 179], "900 K": [806, 608, 410, 212]}}, "conductivity_over_relaxation_time_1e18_per_ohm_m_s": {"300 K": [0.011, 0.11, 1.1, 11], "600 K": [0.01, 0.1, 1.0, 10], "900 K": [0.0099, 0.099, 0.99, 9.8]}, "conductivity_over_relaxation_time_by_axis_1e18_per_ohm_m_s": {"a": {"300 K": [0.016, 0.16, 1.6, 15], "600 K": [0.015, 0.15, 1.5, 15], "900 K": [0.015, 0.15, 1.5, 14]}, "c": {"300 K": [0.0013, 0.013, 0.13, 1.1], "600 K": [0.00094, 0.0094, 0.093, 0.84], "900 K": [0.00072, 0.0072, 0.072, 0.66]}}, "fermi_level_below_the_valence_band_top_eV": {"300 K": [-0.16, -0.1, -0.04, 0.04], "600 K": [-0.37, -0.25, -0.13, 0.01], "900 K": [-0.6, -0.42, -0.24, -0.05]}, "conductivity_mass_in_electron_masses": {"300 K": [2.5, 2.5, 2.5, 2.7], "600 K": [2.7, 2.7, 2.7, 2.8], "900 K": [2.8, 2.8, 2.8, 2.9]}, "seebeck_mass_in_electron_masses": {"300 K": [6.0, 6.0, 6.0, 5.6], "600 K": [5.9, 5.9, 5.9, 5.9], "900 K": [5.6, 5.6, 5.6, 5.5]}, "highest_power_factor_over_relaxation_time_1e10_W_per_m_K2_s": {"300 K": 21, "600 K": 51, "900 K": 69}, "doping_at_that_power_factor_per_cm3": {"300 K": 8e+20, "600 K": 1e+21, "900 K": 1e+21}, "seebeck_coefficient_at_that_power_factor_microvolt_per_K": {"300 K": 162, "600 K": 224, "900 K": 266}, "gap_of_these_bands_eV": 1.94}, "structure": {"cell": {"a": 3.664, "c": 6.322}, "sites": [["Y", "2d", "1/3", "2/3", 0.2141], ["C", "1a", 0, 0, 0], ["F", "2d", "1/3", "2/3", 0.6127]], "relaxed_in": "r²SCAN", "starting_structure": "a calculated one from the Open Quantum Materials Database"}, "ground_state": {"method": "r²SCAN", "program": "dft", "energy_above_hull_meV_per_atom": 0, "magnetic_order": "none"}, "notes_on_the_results": {"notes": ["The bands are r²SCAN's, corrected by a fit to HSE06's own levels at 67 k-points. Near the edges the fit misses a point that is left out of it by about 1 meV, on average.", "The bands have a gap of 1.94 eV, against a gap of 1.43 eV in r²SCAN with spin–orbit coupling.", "Within 0.3 eV of their top, the valence bands have maxima at A (one valley, shared by 2 bands). Valleys with a barrier of under 15 meV between them count as one.", "The values without an axis are for grains of all orientations side by side. It can conduct under 5% as well along c as it does at best, so the coefficient there is of little use.", "The highest power factor is sought among the dopings of 10¹⁷ to 10²¹ per cm³ that give the coefficient the carriers' own sign, and leave the Fermi level within 0.5 eV of the gap. At 600 and 900 K it is still rising at one of those limits."]}, "run_times": {"this_property": ["r²SCAN+SOC single point with band energies, 4 runs (5 atoms, 196 k-points): from 9 s (bands at 24 k-points) to 14 s (bands at 29 k-points) on 4 vCPUs, summing to 49 s.", "r²SCAN+SOC single point with band energies (5 atoms, 196 k-points, bands at 190 k-points): 6 s on 16 vCPUs (AMD EPYC).", "Gaussian-process model of a hybrid's correction to the bands, 3 runs: 1 to 2 s each on 4 vCPUs (AMD EPYC), summing to 5 s.", "HSE06+SOC single point with band energies, 2 runs (5 atoms, 144 k-points, light settings): 39 s (bands at 24 k-points) and 41 s (bands at 19 k-points) on 16 vCPUs (AMD EPYC).", "BoltzTraP2, band interpolation and Boltzmann transport (5 atoms, 4 bands, 303 irreducible k-points): 10 s on 4 vCPUs (AMD EPYC).", "BoltzTraP2, band interpolation and search for valleys (5 atoms, 4 bands, 303 irreducible k-points): 6 s on 4 vCPUs (AMD EPYC).", "Together these used 28 vCPU-minutes."]}}